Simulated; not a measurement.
{"material": "monolayer PdSe₂ on NbSe₂", "family": "contacts to monolayer semiconductors", "design": {"channel": "PdSe2", "contact": "NbSe2", "face": null}, "system": "monolayer PdSe₂ on NbSe₂", "channel": "PdSe₂", "contact": "NbSe₂", "contact_structure": "2H", "contact_face": "(0001)", "method": "One unstrained sheet on a slab of the contact, relaxed in r²SCAN+rVV10 by our DFT code, with 0.1 eV of Gaussian smearing, from a structure that the learned potential PET-MAD had chosen and relaxed. The free sheet's HSE06 band edges, with spin–orbit shifts from r²SCAN in VASP, are placed by the electrostatic potential at the sheet's innermost atoms. The values are the cells' weighted mean.", "check_against_measurements": {"summary": "Against published spectra of 18 monolayers on clean conductors (such as those of Bruix et al.), hole barriers were 0.20 eV off (root mean square, and 0.64 at worst), and the change from one channel to another 0.13 eV off, while three monolayer transistors' electron barriers (Xing et al. and Liu et al.) were 0.16 to 0.63 eV under the calculated ones. The change from one contact to another is much less sure: in those spectra it was 0.23 eV off, no better than predicting no change (0.20), and in devices, mostly of thicker flakes that were calculated as one sheet, it was 0.34 eV off against 0.42, a gain that rests on one laboratory's series, with only 5 of 14 large calculated changes measured at half their size or more. One more measured contact gave no result, as its relaxation didn't settle. A later comparison, with one spectrum each of MoSSe, WSSe, PtTe₂, phosphorene, arsenene and PbI₂ (such as that of Sakano et al.), was worse: their hole barriers were 0.38 eV off (0.73 for phosphorene), and a change of channel 0.41 eV, against 0.73 for predicting none. Beyond those, only the dichalcogenides of Mo and W, PtSe₂, InSe and GaSe were compared. The other properties, the metallic compounds and most of the other contacts weren't.", "properties": {"electron barrier": {"bar": "missed, with an error of 0.23 eV in a change of contact in spectra, against 0.20 for predicting no change, though it met the bar in devices and, over all the spectra, for a change of channel", "least_change_taken_as_resolved": "0.45 eV"}, "hole barrier": {"bar": "missed, with an error of 0.23 eV in a change of contact in spectra, against 0.20 for predicting no change, though it met the bar in devices and, over all the spectra, for a change of channel", "least_change_taken_as_resolved": "0.45 eV"}}, "failed": {"a barrier's change between two contacts, against spectra": "an error in a change of 0.23 eV, against a bar of 0.40 and 0.20 for predicting no change, though it beat that against devices"}}, "limits": "This is an ideal, clean and static contact to an undoped sheet, unlike a metal that is evaporated straight onto one. The free sheet's edges are moved rigidly, which leaves out the contact's screening of the gap and the mixing of their states. Barriers read from transistors can be far lower. Only pure Fe, Co and Ni have spin, and no charge density wave is looked for, though a contact's free top layer can relax into one. The sheet can shift one thin slab's work function by up to about 0.3 eV.", "definitions": "The electron barrier is the sheet's conduction edge less the Fermi level, and the hole barrier the Fermi level less its valence edge. The spacing is between the two facing planes of atoms. The work of separation parts the two without letting either relax.", "free_sheet": {"structure": "pentagonal", "lattice_A": [5.642, 5.847], "ionisation_energy_eV": 5.971, "electron_affinity_eV": 3.726}, "values": {"electron_barrier_eV": 1.679, "hole_barrier_eV": 0.566, "work_function_of_slab_underside_eV": 5.785, "vacuum_level_change_on_adding_sheet_eV": -0.351, "rigid_work_of_separation_J_per_m2": 0.306, "spacing_between_outer_planes_A": 3.096}, "cells": [{"contact_thickness": "2 layers", "contact_strains": [-0.0234, -0.0262], "area_A2": 98.95, "weight": 0.531, "values": {"electron_barrier_eV": 1.658, "hole_barrier_eV": 0.587, "work_function_of_slab_underside_eV": 5.723, "vacuum_level_change_on_adding_sheet_eV": -0.308, "rigid_work_of_separation_J_per_m2": 0.327, "spacing_between_outer_planes_A": 3.059}, "largest_force_eV_per_A": 0.02, "structure_from_learned_potential": {"cell_A": [[0.0, 5.847, 0.0], [-16.925, 0.0, 0.0], [0.0, 0.0, 28.526]], "symbols": ["Se", "Se", "Pd", "Pd", "Se", "Se", "Se", "Se", "Pd", "Pd", "Se", "Se", "Se", "Se", "Pd", "Pd", "Se", "Se", "Se", "Se", "Se", "Se", "Se", "Se", "Se", "Se", "Se", "Se", "Nb", "Nb", "Nb", "Nb", "Nb", "Nb", "Nb", "Nb", "Nb", "Nb", "Se", "Se", "Se", "Se", "Se", "Se", "Se", "Se", "Se", "Se", "Se", "Se", "Se", "Se", "Se", "Se", "Se", "Se", "Se", "Se", "Nb", "Nb", "Nb", "Nb", "Nb", "Nb", "Nb", "Nb", "Nb", "Nb", "Se", "Se", "Se", "Se", "Se", "Se", "Se", "Se", "Se", "Se"], "positions_A": [[-14.284, 3.326, 21.457], [-12.658, 6.232, 21.486], [-12.056, 4.0, 20.7], [-9.225, 6.914, 20.732], [-11.448, 7.595, 19.973], [-9.814, 4.665, 19.977], [-8.639, 3.302, 21.526], [-7.003, 6.235, 21.513], [-6.424, 3.996, 20.727], [-3.595, 6.929, 20.67], [-5.837, 7.602, 19.956], [-4.21, 4.68, 19.952], [-2.986, 3.315, 21.45], [-1.368, 6.252, 21.429], [-0.771, 4.016, 20.657], [2.054, 6.934, 20.681], [-0.161, 7.624, 19.917], [1.457, 4.698, 19.921], [-1.692, 2.911, 16.885], [0.01, -0.025, 16.875], [-5.07, 2.91, 16.875], [-3.374, -0.001, 16.873], [-8.457, 2.908, 16.896], [-6.769, -0.018, 16.897], [-11.844, 2.925, 16.866], [-10.158, -0.004, 16.87], [-15.229, 2.897, 16.881], [-13.534, -0.016, 16.889], [-3.378, 1.944, 15.179], [-1.688, 4.856, 15.184], [-6.768, 1.932, 15.193], [-5.075, 4.868, 15.191], [-10.147, 1.948, 15.184], [-8.458, 4.856, 15.194], [-13.534, 1.931, 15.185], [-11.847, 4.872, 15.175], [-16.923, 1.933, 15.186], [-15.223, 4.852, 15.185], [-1.687, 2.911, 13.487], [0.005, -0.017, 13.493], [-5.078, 2.915, 13.497], [-3.382, -0.011, 13.493], [-8.454, 2.915, 13.493], [-6.768, -0.011, 13.497], [-11.844, 2.914, 13.491], [-10.145, -0.007, 13.494], [-15.228, 2.905, 13.492], [-13.539, -0.011, 13.484], [-1.692, 0.974, 10.39], [0.0, 3.898, 10.39], [-5.077, 0.974, 10.39], [-3.385, 3.898, 10.39], [-8.462, 0.974, 10.39], [-6.77, 3.898, 10.39], [-11.847, 0.974, 10.39], [-10.155, 3.898, 10.39], [-15.232, 0.974, 10.39], [-13.54, 3.898, 10.39], [-3.385, 1.949, 8.703], [-1.692, 4.872, 8.703], [-6.77, 1.949, 8.703], [-5.077, 4.872, 8.703], [-10.155, 1.949, 8.703], [-8.462, 4.872, 8.703], [-13.54, 1.949, 8.703], [-11.847, 4.872, 8.703], [-16.925, 1.949, 8.703], [-15.232, 4.872, 8.703], [-1.692, 0.974, 7.0], [0.0, 3.898, 7.0], [-5.077, 0.974, 7.0], [-3.385, 3.898, 7.0], [-8.462, 0.974, 7.0], [-6.77, 3.898, 7.0], [-11.847, 0.974, 7.0], [-10.155, 3.898, 7.0], [-15.232, 0.974, 7.0], [-13.54, 3.898, 7.0]]}, "structure_after_dft": {"cell_A": [[0.0, 5.847, 0.0], [-16.925, 0.0, 0.0], [0.0, 0.0, 28.526]], "symbols": ["Se", "Se", "Pd", "Pd", "Se", "Se", "Se", "Se", "Pd", "Pd", "Se", "Se", "Se", "Se", "Pd", "Pd", "Se", "Se", "Se", "Se", "Se", "Se", "Se", "Se", "Se", "Se", "Se", "Se", "Nb", "Nb", "Nb", "Nb", "Nb", "Nb", "Nb", "Nb", "Nb", "Nb", "Se", "Se", "Se", "Se", "Se", "Se", "Se", "Se", "Se", "Se", "Se", "Se", "Se", "Se", "Se", "Se", "Se", "Se", "Se", "Se", "Nb", "Nb", "Nb", "Nb", "Nb", "Nb", "Nb", "Nb", "Nb", "Nb", "Se", "Se", "Se", "Se", "Se", "Se", "Se", "Se", "Se", "Se"], "positions_A": [[-14.265, 3.277, 21.421], [-12.661, 6.175, 21.436], [-12.056, 3.957, 20.643], [-9.227, 6.872, 20.658], [-11.45, 7.559, 19.92], [-9.823, 4.633, 19.912], [-8.632, 3.246, 21.45], [-7.021, 6.179, 21.446], [-6.426, 3.956, 20.666], [-3.594, 6.894, 20.638], [-5.826, 7.572, 19.912], [-4.211, 4.654, 19.923], [-2.982, 3.266, 21.42], [-1.384, 6.204, 21.409], [-0.776, 3.982, 20.644], [2.058, 6.9, 20.656], [-0.154, 7.602, 19.914], [1.443, 4.677, 19.91], [-1.696, 2.942, 16.859], [0.008, -0.003, 16.854], [-5.07, 2.938, 16.844], [-3.377, 0.031, 16.843], [-8.456, 2.939, 16.876], [-6.768, 0.009, 16.875], [-11.841, 2.959, 16.838], [-10.158, 0.028, 16.839], [-15.232, 2.92, 16.864], [-13.532, 0.018, 16.869], [-3.376, 1.977, 15.145], [-1.697, 4.894, 15.157], [-6.772, 1.957, 15.174], [-5.071, 4.894, 15.163], [-10.147, 1.978, 15.156], [-8.462, 4.89, 15.173], [-13.525, 1.974, 15.165], [-11.852, 4.904, 15.145], [-16.933, 1.954, 15.169], [-15.213, 4.871, 15.172], [-1.682, 2.939, 13.469], [0.012, 0.007, 13.483], [-5.084, 2.94, 13.476], [-3.384, 0.016, 13.467], [-8.452, 2.944, 13.481], [-6.77, 0.015, 13.484], [-11.843, 2.943, 13.467], [-10.145, 0.022, 13.472], [-15.233, 2.929, 13.484], [-13.544, 0.021, 13.472], [-1.692, 0.974, 10.436], [0.0, 3.898, 10.436], [-5.077, 0.974, 10.436], [-3.385, 3.898, 10.436], [-8.462, 0.974, 10.436], [-6.77, 3.898, 10.436], [-11.847, 0.974, 10.436], [-10.155, 3.898, 10.436], [-15.232, 0.974, 10.436], [-13.54, 3.898, 10.436], [-3.385, 1.949, 8.754], [-1.692, 4.872, 8.754], [-6.77, 1.949, 8.754], [-5.077, 4.872, 8.754], [-10.155, 1.949, 8.754], [-8.462, 4.872, 8.754], [-13.54, 1.949, 8.754], [-11.847, 4.872, 8.754], [-16.925, 1.949, 8.754], [-15.232, 4.872, 8.754], [-1.692, 0.974, 7.054], [0.0, 3.898, 7.054], [-5.077, 0.974, 7.054], [-3.385, 3.898, 7.054], [-8.462, 0.974, 7.054], [-6.77, 3.898, 7.054], [-11.847, 0.974, 7.054], [-10.155, 3.898, 7.054], [-15.232, 0.974, 7.054], [-13.54, 3.898, 7.054]]}}, {"contact_thickness": "2 layers", "contact_strains": [0.0402, 0.0159], "area_A2": 164.92, "weight": 0.469, "values": {"electron_barrier_eV": 1.702, "hole_barrier_eV": 0.543, "work_function_of_slab_underside_eV": 5.855, "vacuum_level_change_on_adding_sheet_eV": -0.4, "rigid_work_of_separation_J_per_m2": 0.281, "spacing_between_outer_planes_A": 3.137}, "largest_force_eV_per_A": 0.037, "structure_from_learned_potential": {"cell_A": [[-11.283, 5.847, 0.0], [-5.642, -11.693, 0.0], [0.0, 0.0, 28.289]], "symbols": ["Se", "Se", "Pd", "Pd", "Se", "Se", "Se", "Se", "Pd", "Pd", "Se", "Se", "Se", "Se", "Pd", "Pd", "Se", "Se", "Se", "Se", "Pd", "Pd", "Se", "Se", "Se", "Se", "Pd", "Pd", "Se", "Se", "Se", "Se", "Se", "Se", "Se", "Se", "Se", "Se", "Se", "Se", "Se", "Se", "Se", "Se", "Se", "Nb", "Nb", "Nb", "Nb", "Nb", "Nb", "Nb", "Nb", "Nb", "Nb", "Nb", "Nb", "Nb", "Nb", "Nb", "Se", "Se", "Se", "Se", "Se", "Se", "Se", "Se", "Se", "Se", "Se", "Se", "Se", "Se", "Se", "Se", "Se", "Se", "Se", "Se", "Se", "Se", "Se", "Se", "Se", "Se", "Se", "Se", "Se", "Se", "Nb", "Nb", "Nb", "Nb", "Nb", "Nb", "Nb", "Nb", "Nb", "Nb", "Nb", "Nb", "Nb", "Nb", "Nb", "Se", "Se", "Se", "Se", "Se", "Se", "Se", "Se", "Se", "Se", "Se", "Se", "Se", "Se", "Se"], "positions_A": [[-17.123, -8.987, 21.207], [-15.51, -6.061, 21.252], [-14.885, -8.299, 20.492], [-12.046, -5.396, 20.474], [-14.279, -4.741, 19.706], [-12.653, -7.64, 19.733], [-17.102, -3.138, 21.14], [-15.452, -0.237, 21.161], [-14.867, -2.472, 20.378], [-12.035, 0.454, 20.44], [-14.24, 1.138, 19.66], [-12.604, -1.816, 19.699], [-11.426, -8.98, 21.256], [-9.813, -6.073, 21.227], [-9.227, -8.296, 20.414], [-6.399, -5.376, 20.425], [-8.636, -4.679, 19.713], [-7.015, -7.604, 19.627], [-11.462, -3.164, 21.29], [-9.834, -0.215, 21.283], [-9.236, -2.457, 20.522], [-6.393, 0.472, 20.504], [-8.623, 1.152, 19.769], [-7.013, -1.767, 19.792], [-5.778, -3.164, 21.255], [-4.151, -0.222, 21.215], [-3.582, -2.464, 20.414], [-0.781, 0.47, 20.38], [-3.017, 1.145, 19.631], [-1.365, -1.781, 19.646], [-0.062, -0.068, 16.602], [-3.456, -1.258, 16.601], [-4.24, -4.761, 16.512], [-4.953, -8.258, 16.558], [-6.093, 1.079, 16.621], [-6.857, -2.449, 16.513], [-7.596, -5.934, 16.523], [-8.324, -9.422, 16.549], [-8.724, 3.435, 16.596], [-9.486, -0.104, 16.556], [-10.236, -3.585, 16.547], [-10.963, -7.086, 16.58], [-12.119, 2.228, 16.582], [-12.882, -1.236, 16.494], [-13.586, -4.733, 16.525], [-2.074, 0.283, 14.962], [-5.465, -0.858, 14.964], [-6.229, -4.391, 14.878], [-6.946, -7.886, 14.908], [-8.097, 1.473, 14.973], [-8.868, -2.036, 14.906], [-9.623, -5.542, 14.917], [-10.381, -9.064, 14.969], [-10.756, 3.806, 14.979], [-11.47, 0.311, 14.91], [-12.217, -3.202, 14.893], [-12.97, -6.729, 14.95], [-2.826, -3.189, 14.943], [-3.622, -6.712, 14.891], [-15.635, -4.375, 14.94], [-0.079, -0.1, 13.33], [-3.466, -1.246, 13.326], [-4.2, -4.743, 13.278], [-4.961, -8.293, 13.279], [-6.101, 1.083, 13.336], [-6.836, -2.4, 13.292], [-7.612, -5.946, 13.281], [-8.365, -9.46, 13.332], [-8.74, 3.418, 13.348], [-9.46, -0.064, 13.297], [-10.22, -3.597, 13.274], [-10.986, -7.125, 13.312], [-12.107, 2.272, 13.311], [-12.86, -1.241, 13.284], [-13.618, -4.78, 13.311], [-1.379, -1.559, 10.253], [-4.764, -2.728, 10.253], [-5.516, -6.236, 10.253], [-6.268, -9.744, 10.253], [-7.397, -0.39, 10.253], [-8.149, -3.898, 10.253], [-8.901, -7.406, 10.253], [-4.012, 0.78, 10.253], [-10.029, 1.949, 10.253], [-10.782, -1.559, 10.253], [-11.534, -5.067, 10.253], [-6.644, 3.118, 10.253], [-13.414, 0.78, 10.253], [-14.167, -2.728, 10.253], [-14.919, -6.236, 10.253], [-2.006, 0.39, 8.635], [-5.391, -0.78, 8.635], [-6.143, -4.288, 8.635], [-6.895, -7.795, 8.635], [-8.024, 1.559, 8.635], [-8.776, -1.949, 8.635], [-9.528, -5.457, 8.635], [-10.28, -8.965, 8.635], [-10.656, 3.898, 8.635], [-11.408, 0.39, 8.635], [-12.161, -3.118, 8.635], [-12.913, -6.626, 8.635], [-2.758, -3.118, 8.635], [-3.51, -6.626, 8.635], [-15.546, -4.288, 8.635], [-1.379, -1.559, 7.0], [-4.764, -2.728, 7.0], [-5.516, -6.236, 7.0], [-6.268, -9.744, 7.0], [-7.397, -0.39, 7.0], [-8.149, -3.898, 7.0], [-8.901, -7.406, 7.0], [-4.012, 0.78, 7.0], [-10.029, 1.949, 7.0], [-10.782, -1.559, 7.0], [-11.534, -5.067, 7.0], [-6.644, 3.118, 7.0], [-13.414, 0.78, 7.0], [-14.167, -2.728, 7.0], [-14.919, -6.236, 7.0]]}, "structure_after_dft": {"cell_A": [[-11.283, 5.847, 0.0], [-5.642, -11.693, 0.0], [0.0, 0.0, 28.289]], "symbols": ["Se", "Se", "Pd", "Pd", "Se", "Se", "Se", "Se", "Pd", "Pd", "Se", "Se", "Se", "Se", "Pd", "Pd", "Se", "Se", "Se", "Se", "Pd", "Pd", "Se", "Se", "Se", "Se", "Pd", "Pd", "Se", "Se", "Se", "Se", "Se", "Se", "Se", "Se", "Se", "Se", "Se", "Se", "Se", "Se", "Se", "Se", "Se", "Nb", "Nb", "Nb", "Nb", "Nb", "Nb", "Nb", "Nb", "Nb", "Nb", "Nb", "Nb", "Nb", "Nb", "Nb", "Se", "Se", "Se", "Se", "Se", "Se", "Se", "Se", "Se", "Se", "Se", "Se", "Se", "Se", "Se", "Se", "Se", "Se", "Se", "Se", "Se", "Se", "Se", "Se", "Se", "Se", "Se", "Se", "Se", "Se", "Nb", "Nb", "Nb", "Nb", "Nb", "Nb", "Nb", "Nb", "Nb", "Nb", "Nb", "Nb", "Nb", "Nb", "Nb", "Se", "Se", "Se", "Se", "Se", "Se", "Se", "Se", "Se", "Se", "Se", "Se", "Se", "Se", "Se"], "positions_A": [[-17.104, -9.052, 21.219], [-15.512, -6.118, 21.247], [-14.871, -8.354, 20.525], [-12.028, -5.458, 20.471], [-14.257, -4.805, 19.691], [-12.645, -7.696, 19.761], [-17.075, -3.198, 21.08], [-15.451, -0.313, 21.09], [-14.845, -2.535, 20.328], [-12.01, 0.395, 20.45], [-14.19, 1.093, 19.639], [-12.573, -1.866, 19.702], [-11.382, -9.052, 21.267], [-9.806, -6.152, 21.212], [-9.211, -8.36, 20.386], [-6.386, -5.434, 20.371], [-8.627, -4.718, 19.718], [-7.016, -7.646, 19.582], [-11.437, -3.24, 21.287], [-9.83, -0.287, 21.312], [-9.219, -2.511, 20.538], [-6.366, 0.416, 20.529], [-8.593, 1.11, 19.827], [-7.013, -1.799, 19.805], [-5.743, -3.244, 21.204], [-4.128, -0.302, 21.206], [-3.558, -2.526, 20.387], [-0.763, 0.413, 20.352], [-3.003, 1.086, 19.615], [-1.342, -1.832, 19.644], [-0.011, -0.014, 16.577], [-3.42, -1.195, 16.566], [-4.193, -4.708, 16.512], [-4.908, -8.187, 16.616], [-6.058, 1.15, 16.665], [-6.811, -2.408, 16.487], [-7.561, -5.9, 16.519], [-8.3, -9.34, 16.565], [-8.692, 3.481, 16.593], [-9.445, -0.02, 16.597], [-10.186, -3.517, 16.542], [-10.905, -7.03, 16.596], [-12.077, 2.272, 16.564], [-12.863, -1.152, 16.523], [-13.536, -4.67, 16.5], [-2.034, 0.419, 14.946], [-5.482, -0.721, 14.95], [-6.182, -4.368, 14.876], [-6.856, -7.876, 14.905], [-8.011, 1.495, 14.962], [-8.847, -1.884, 14.91], [-9.588, -5.483, 14.917], [-10.366, -9.038, 14.966], [-10.699, 3.846, 14.954], [-11.396, 0.304, 14.907], [-12.18, -3.076, 14.896], [-12.917, -6.703, 14.954], [-2.789, -3.145, 14.93], [-3.592, -6.701, 14.885], [-15.64, -4.222, 14.931], [-0.024, -0.037, 13.339], [-3.427, -1.172, 13.348], [-4.153, -4.691, 13.269], [-4.919, -8.216, 13.224], [-6.06, 1.164, 13.285], [-6.795, -2.357, 13.304], [-7.578, -5.903, 13.281], [-8.338, -9.366, 13.313], [-8.689, 3.476, 13.34], [-9.413, 0.02, 13.259], [-10.169, -3.524, 13.293], [-10.931, -7.064, 13.314], [-12.063, 2.309, 13.308], [-12.84, -1.16, 13.258], [-13.567, -4.718, 13.342], [-1.379, -1.559, 10.274], [-4.764, -2.728, 10.274], [-5.516, -6.236, 10.274], [-6.268, -9.744, 10.274], [-7.397, -0.39, 10.274], [-8.149, -3.898, 10.274], [-8.901, -7.406, 10.274], [-4.012, 0.78, 10.274], [-10.029, 1.949, 10.274], [-10.782, -1.559, 10.274], [-11.534, -5.067, 10.274], [-6.644, 3.118, 10.274], [-13.414, 0.78, 10.274], [-14.167, -2.728, 10.274], [-14.919, -6.236, 10.274], [-2.006, 0.39, 8.65], [-5.391, -0.78, 8.65], [-6.143, -4.288, 8.65], [-6.895, -7.795, 8.65], [-8.024, 1.559, 8.65], [-8.776, -1.949, 8.65], [-9.528, -5.457, 8.65], [-10.28, -8.965, 8.65], [-10.656, 3.898, 8.65], [-11.408, 0.39, 8.65], [-12.161, -3.118, 8.65], [-12.913, -6.626, 8.65], [-2.758, -3.118, 8.65], [-3.51, -6.626, 8.65], [-15.546, -4.288, 8.65], [-1.379, -1.559, 7.008], [-4.764, -2.728, 7.008], [-5.516, -6.236, 7.008], [-6.268, -9.744, 7.008], [-7.397, -0.39, 7.008], [-8.149, -3.898, 7.008], [-8.901, -7.406, 7.008], [-4.012, 0.78, 7.008], [-10.029, 1.949, 7.008], [-10.782, -1.559, 7.008], [-11.534, -5.067, 7.008], [-6.644, 3.118, 7.008], [-13.414, 0.78, 7.008], [-14.167, -2.728, 7.008], [-14.919, -6.236, 7.008]]}}], "notes_on_the_results": {"notes": ["in the second cell, the contact's top layer has distorted, by up to 0.11 Å, as in a charge density wave that fits this cell or by the sheet's pull, while the slab's bottom was held flat, so the barriers and the step in the vacuum level include any change that this makes in the contact"]}, "run_times": ["starting structure from the learned potential PET-MAD, 2 runs (78 to 120 atoms): 47 to 50 s each on 16 vCPUs (AMD EPYC).", "r²SCAN+rVV10 relaxation in our DFT code (78 atoms): 804 s on 16 vCPUs (AMD EPYC).", "r²SCAN+rVV10 single point in our DFT code, 2 runs (78 to 120 atoms): 107 to 139 s each on 60 vCPUs (AMD EPYC, Intel Xeon).", "r²SCAN+rVV10 single points on the whole and its two parts in our DFT code (78 atoms): 219 s on 16 vCPUs (AMD EPYC).", "r²SCAN+rVV10 relaxation in our DFT code (120 atoms): 4,889 s on 60 vCPUs (Intel Xeon).", "r²SCAN+rVV10 single points on the whole and its two parts in our DFT code (120 atoms): 281 s on 60 vCPUs (AMD EPYC)."]}